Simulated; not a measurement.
{"formula": "Ba2In3Bi2", "space_group": "C2/m", "property": "relaxed structure and formation energy", "method": {"name": "r²SCAN+rVV10", "program": "dft"}, "notes": ["The values with spin–orbit coupling rest on a further run, with no atom moved. All the others leave it out.", "The hull is built from a list of measured and predicted phases of these elements, in the same method. Most of those were relaxed by a learned potential and then loosely by DFT, which in a few left the potential's cell as it was.", "Without spin–orbit coupling, which lowers free atoms of Tl, Pb, Bi and Po, the cohesive energy is too high.", "The states at the Fermi level are averaged over about 0.1 eV.", "A label such as In1 counts that element's sites, in the structure's order.", "The formation energy is relative to bcc Ba, fcc In and rhombohedral Bi.", "Our list of phases has no other structure of this formula, so none was compared."], "caution": "Some of these results are doubtful; see the notes after them.", "values": {"formation_energy_eV_per_atom": -0.633, "energy_above_hull_meV_per_atom": 78, "cohesive_energy_eV_per_atom": 3.13, "band_gap_eV": 0.0, "states_at_fermi_level_per_eV_per_atom": 0.36, "unenhanced_sommerfeld_coefficient_mJ_per_K2_per_mol_of_atoms": 0.85, "density_g_per_cm3": 7.03, "volume_Å3_per_atom": 35.0, "magnetic_order": "none", "formation_energy_with_spin_orbit_eV_per_atom": -0.634, "band_gap_with_spin_orbit_eV": 0.0, "states_at_fermi_level_with_spin_orbit_per_eV_per_atom": 0.41, "dimensions_of_bonding": 3, "is_polar": false, "nearest_neighbours_Å": {"In–In": 2.83, "In–Bi": 3.0, "Ba–Bi": 3.66}, "neighbours": {"Ba": "5 Bi (3 at 3.66, 1 at 3.86 and 1 at 3.94 Å) and 7 In at 3.71 to 3.84 Å", "In1": "2 In at 2.86 Å (180° apart), 4 Bi at 3.51 Å and 4 Ba at 3.84 Å", "In2": "2 In at 2.83 and 2.86 Å, 2 Bi at 3.00 Å and 5 Ba (2 at 3.71, 2 at 3.80 and 1 at 3.82 Å)", "Bi": "4 In (2 at 3.00 and 2 at 3.51 Å, the nearest two 113° apart) and 5 Ba (3 at 3.66, 1 at 3.86 and 1 at 3.94 Å)"}, "lowest_mixture_of_other_formulas": [{"formula": "Ba5In2Bi6", "space_group": "Pbam", "share_of_atoms": 0.464, "formation_energy_eV_per_atom": -0.927, "structure_is_by_analogy": true}, {"formula": "BaIn4", "space_group": "I4/mmm", "share_of_atoms": 0.357, "formation_energy_eV_per_atom": -0.516, "structure_is_from": "the Materials Project"}, {"formula": "BaIn2Bi2", "space_group": "P2_1/m", "share_of_atoms": 0.179, "formation_energy_eV_per_atom": -0.538, "structure_is_by_analogy": true}], "energy_above_that_mixture_meV_per_atom": 78}, "structure": {"cell": {"a": 13.053, "b": 5.013, "c": 7.508, "beta": 94.17}, "sites": [["Ba", "4i", 0.3567, 0, 0.278], ["In", "2a", 0, 0, 0], ["In", "4i", 0.0726, 0, 0.3692], ["Bi", "4i", 0.347, 0, 0.79]], "relaxed_in": "r²SCAN+rVV10", "before_relaxation": {"source": "a calculated one from the Alexandria database", "space_group": "C2/m", "cell": {"a": 12.196, "b": 5.462, "c": 7.713, "beta": 106.62}, "sites": [["Ba", "4i", 0.3602, 0, 0.2324], ["In", "2a", 0, 0, 0], ["In", "4i", 0.0967, 0, 0.412], ["Bi", "4i", 0.3384, 0, 0.7432]]}}, "notes_on_the_results": {"notes": ["DFT reaches this structure both by itself and after a learned potential has taken the relaxation's first steps. No distortion of lower symmetry was looked for, except any that an order of spins or orbitals brings, so the crystal may be unstable against one.", "The crystal's relaxation moved far from the starting structure.", "No moments survive from a start with parallel spins."], "on_the_method": {"known_error": "On compounds with a large volume per atom in our tests, it missed measured formation enthalpies by 0.06 eV per atom and volumes by 1.7% on average. Its competing phases and elements may have used any of our builds. Put on one zero, their energies agreed within 0.13 meV per atom in nine of ten, but about one magnetic run in fifty ended in another state."}}, "run_times": {"relaxation_and_ground_state": ["The learned potential PET-MAD, first guess at the structure, which DFT may not use (7 atoms): 16 s on 4 vCPUs (AMD EPYC).", "r²SCAN+rVV10 single point, 3 runs (7 atoms): from 13 s (162 k-points, light settings) to 15 s (36 k-points, spin-polarised) on 4 vCPUs (AMD EPYC), summing to 43 s.", "r²SCAN+rVV10 single point, 2 runs (7 atoms): 8 s (384 k-points) and 10 s (162 k-points, spin-polarised, light settings) on 16 vCPUs (AMD EPYC).", "r²SCAN+rVV10 relaxation, 5 runs (7 atoms): from 9 s (72 k-points, 5 steps) to 33 s (192 k-points, 12 steps) on 16 vCPUs (AMD EPYC), summing to 1.9 min.", "r²SCAN+rVV10 single point with band energies (7 atoms, 192 k-points, bands at 276 k-points): 12 s on 16 vCPUs (AMD EPYC).", "r²SCAN+rVV10 single point with density of states (7 atoms, 80 k-points, 640-point k-mesh for the density of states): 15 s on 16 vCPUs (AMD EPYC).", "r²SCAN+rVV10+SOC single point with density of states (7 atoms, 80 k-points, 640-point k-mesh for the density of states): 29 s on 16 vCPUs (AMD EPYC).", "Together these used 54 vCPU-minutes."]}}